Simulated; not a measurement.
{"formula": "Ba2TaO4", "space_group": "C2/m", "property": "relaxed structure and formation energy", "method": {"name": "r²SCAN+rVV10", "program": "dft", "known_error": "On layered crystals in our tests, it missed measured formation enthalpies by 0.08 eV per atom and volumes by 1.9% on average. Its competing phases and elements may have used any of our builds. Put on one zero, their energies agreed within 0.13 meV per atom in nine of ten, but about one magnetic run in fifty ended in another state."}, "notes": ["In our tests the cohesive energies of 22 transition metals missed by 0.4 eV per atom on average, and a compound carries its elements' errors in proportion.", "The states at the Fermi level are averaged over about 0.1 eV.", "A label such as O1 counts that element's sites, in the structure's order.", "The formation energy is relative to bcc Ba, bcc Ta and O₂ molecules.", "Without a U, r²SCAN+rVV10 can turn an insulating oxide or halide with moments into a metal."], "values": {"formation_energy_eV_per_atom": -3.055, "cohesive_energy_eV_per_atom": 6.51, "band_gap_eV": 0.0, "states_at_fermi_level_per_eV_per_atom": 0.11, "unenhanced_sommerfeld_coefficient_mJ_per_K2_per_mol_of_atoms": 0.26, "density_g_per_cm3": 5.79, "volume_Å3_per_atom": 21.28, "magnetic_order": "antiferromagnetic", "kind_of_order_is_decided_in_this_method": true, "net_moment_μB_per_formula_unit": 0.0, "formation_energy_with_spin_orbit_eV_per_atom": -3.054, "band_gap_with_spin_orbit_eV": 0.0, "states_at_fermi_level_with_spin_orbit_per_eV_per_atom": 0.11, "dimensions_of_bonding": 2, "is_polar": false, "nearest_neighbours_Å": {"Ta–O": 1.97, "Ba–O": 2.83}, "neighbours": {"Ba": "8 O (4 at 2.83 and 4 at 2.99 Å)", "Ta": "6 O (2 at 1.97 and 4 at 1.99 Å) [TaO₆ octahedron]", "O1": "2 Ta at 1.99 Å (180° apart) and 4 Ba at 2.99 Å", "O2": "2 Ta at 1.99 Å (180° apart) and 4 Ba at 2.99 Å", "O3": "1 Ta at 1.97 Å and 4 Ba at 2.83 Å"}, "shortest_distances_of_other_pairs_Å": {"Ba–Ta": 3.59, "Ba–Ba": 3.98, "Ta–Ta": 3.98}, "energy_above_hull_meV_per_atom": null}, "structure": {"cell": {"a": 18.834, "b": 3.983, "c": 3.986, "beta": 94.79}, "sites": [["Ba", "4i", 0.3813, 0, 0.4523], ["Ta", "2a", 0, 0, 0], ["O", "2b", 0, 0.5, 0], ["O", "2c", 0, 0, 0.5], ["O", "4i", 0.1048, 0, 0.0407]], "relaxed_in": "r²SCAN+rVV10", "before_relaxation": {"source": "a calculated one from the Alexandria database", "space_group": "I4/mmm", "cell": {"a": 4.037, "c": 19.056}, "sites": [["Ba", "4e", 0, 0, 0.3821], ["Ta", "2a", 0, 0, 0], ["O", "4c", 0, 0.5, 0], ["O", "4e", 0, 0, 0.1044]]}}, "notes_on_the_results": {"notes": ["A learned potential took the first steps in at least one of the crystal's relaxations, and DFT finished the one that gave this structure. No distortion of lower symmetry was looked for, except any that an order of spins or orbitals brings, so the crystal may be unstable against one.", "The energy above the hull has no value, since the competing phases weren't searched for spins that no one atom holds, which could lower them too. Nor were the elements, so the formation energy may be too low. The crystal's state without spin lies at least 91 meV per atom above the hull, by our list of measured and predicted phases in the same method, and perhaps much more. Another structure of this formula, one from Alexandria in space group I4/mmm too but 26% smaller in volume, lies 72 meV per atom below the crystal's state without spin.", "The values with spin–orbit coupling rest on a further run, with no atom moved and the spins started along c. All the others leave it out. The coupling's change in the states at the Fermi level is only rough, above all near a band's edge, since its tetrahedra aren't corrected for the bands' curvature.", "The crystal's relaxation began in space group I4/mmm with 7 atoms in the primitive cell, and didn't keep that symmetry.", "Through its 8 O, Ba shares faces with 5 Ba and 4 Ta, and corners with 8 Ba. Through its 6 O, Ta shares faces with 8 Ba, and corners with 4 Ta (Ta–O–Ta 180°).", "The strongest bonds, judged by their lengths, form layers, and the shortest contact between those is Ba–O at 5.33 Å.", "The spin density's absolute value adds up to 0.50 μB per formula unit, and the moments within atomic spheres, without their signs, to 0.05. Before it's relaxed, this state lies 3.5 meV per atom below the one without spin, and 3.4 on a finer k-mesh. DFT often gives a metal weak moments that the real one lacks, so this one's may not be real.", "Its electrons could fill whole bands, but these overlap the next by at least 1.68 eV.", "Another pattern of the spins is too close in energy to rank, so the pattern is in doubt, and with it the bands near the Fermi level."]}, "run_times": {"relaxation_and_ground_state": ["The learned potential PET-MAD, first guess at the structure, which DFT may not use (7 atoms): 12 s on 4 vCPUs (AMD EPYC).", "r²SCAN+rVV10 single point, 8 runs: from 6 s (7 atoms, 64 k-points, spin-polarised) to 24 s (14 atoms, 64 k-points, spin-polarised, light settings) on 4 vCPUs (AMD EPYC), summing to 80 s.", "r²SCAN+rVV10 single point (14 atoms, 100 k-points, spin-polarised, light settings): 14 s on 16 vCPUs (AMD EPYC).", "r²SCAN+rVV10 relaxation, 3 runs (7 atoms): from 9 s (100 k-points, 3 steps) to 18 s (243 k-points, 8 steps) on 4 vCPUs (AMD EPYC), summing to 38 s.", "r²SCAN+rVV10 relaxation (7 atoms, 675 k-points, 6 steps): 12 s on 16 vCPUs (AMD EPYC).", "r²SCAN+rVV10 single point, 13 runs: from 5 s (7 atoms, 200 k-points, light settings) to 4.2 min (14 atoms, 400 k-points, spin-polarised) on 4 vCPUs (Intel Xeon), summing to 9.7 min.", "r²SCAN+rVV10 single point (14 atoms, 800 k-points, spin-polarised): 3.0 min on 16 vCPUs (Intel Xeon).", "r²SCAN+rVV10 relaxation (14 atoms, 400 k-points, spin-polarised, 7 steps): 1.9 min on 16 vCPUs (Intel Xeon).", "r²SCAN+rVV10 single point with band energies (14 atoms, 400 k-points, bands at 225 k-points, spin-polarised): 43 s on 16 vCPUs (Intel Xeon).", "r²SCAN+rVV10 single point with density of states (14 atoms, 80 k-points, 640-point k-mesh for the density of states, spin-polarised): 46 s on 16 vCPUs (Intel Xeon).", "r²SCAN+rVV10+SOC single point with density of states (14 atoms, 80 k-points, 640-point k-mesh for the density of states): 5.5 min on 16 vCPUs (Intel Xeon).", "Together these used 4.1 vCPU-hours."]}}